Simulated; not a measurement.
{"reaction": "MoMe6 + H2O → MoMe5(OH) + CH4", "what": "Exchange of Me in hexamethylmolybdenum with H2O, in the gas", "ligands": {"Me": "methyl", "OH": "hydroxo"}, "about": "Each species is calculated as one uncharged molecule in vacuum, in its lowest form found, whatever its form in a real solid, liquid or vapour. Molecules are chosen to fill series, and some have never been made.", "series": ["Exchange of X in MoX6 with H2O, in the gas"], "method": {"program": "The DFT code, in Gaussian basis sets, with all electrons and scalar relativity (X2C).", "structures": "Shapes, conformers and spins were searched with the learned potential OrbMol-v2. The lowest few of each spin were then relaxed in PBE0-D3(BJ), which also gave the harmonic vibrations. That used x2c-TZVPPall on C and H, and the energies' basis on other atoms.", "energies": "Single points on those structures, each with a search for lower electronic states, in x2c-TZVPPall (quadruple zeta from K on) with added diffuse functions, and with no counterpoise correction. Open shells are unrestricted, and so is a singlet where that lowers it. Each species has the spin that is lowest in ωB97M-V, which is the main method. ωB97M(2) is a double hybrid.", "CCSD(T)": "On restricted Hartree–Fock orbitals, in x2c-TZVPPall, plus MP2's change on going to x2c-QZVPPall with added diffuse functions. Hf to Hg instead have cc-pwCVTZ-PP and cc-pwCVQZ-PP, with core potentials. The valence is correlated, with any shells just under it, and the rest is frozen. It isn't extrapolated to a complete basis.", "thermal_terms": "An ideal gas at 1 bar, of rigid rotors with PBE0-D3(BJ)'s unscaled harmonic vibrations. The entropy of modes under about 100 cm⁻¹ is damped by Grimme's formula. Only one conformer counts, so entropies and free energies of floppy molecules are rough. All the methods share these terms, and the spin–orbit shift.", "charges_and_bond_orders": "Intrinsic charges and spin populations come from the DFT code's own form of intrinsic atomic orbitals, and bond orders are Wiberg–Mayer indices in similar orbitals.", "spin_orbit_coupling": "Its shift is that of self-consistent two-component PBE0, in a triple-zeta basis with spin–orbit core potentials on heavy atoms. A light degenerate radical has its first-order lowering instead, and a free F, Cl or Br atom has its hydride's shift plus that lowering (an atom's from the DFT code's built-in PBE atom)."}, "check_against_measurements": "This reaction counts as unchecked, as the check had too few cases like it. On 30 measured exchange enthalpies (nearly all the mean, per ligand, of replacing all of a centre's halides, methyls or hydrides with HF or water), ωB97M-V is off by a mean of 5 kJ/mol (11%), and passes the marks that were set beforehand.", "check_of_the_search": "Of 139 random reactions that were searched again, with 2.5 times the effort and other random starts, 0 of 263 species and 2 of 32 saddles came out over 4 kJ/mol lower. The largest fall in a barrier was 41 kJ/mol (13%). The reaction enthalpies moved by a mean of 0.1 kJ/mol (0.04%). That leaves out 1 whose repeat hadn't ended.", "products_less_reactants": {"enthalpy_at_298_K_kJ_per_mol": {"ωB97M-V": -128.9, "PBE0-D3(BJ)": -124.6, "r²SCAN-D4": -136.4, "ωB97M(2)": -130.5, "CCSD(T)": -125.0}, "agreement": "The 5 values agree on its sign. They span 12 kJ/mol, or 9% of ωB97M-V's.", "its_parts_kJ_per_mol": {"ωB97M-V electronic energy": -132.2, "spin–orbit shift": 0.1, "PBE0-D3(BJ) zero-point energy": 4.9, "heating to 298 K": -1.7}, "PBE0-D3(BJ)_entropy_at_298_K_J_per_mol_K": -5, "ωB97M-V_Gibbs_energy_at_1_bar_kJ_per_mol": {"298 K": -127, "500 K": -126, "700 K": -124}, "D3(BJ)_dispersion's_part_of_PBE0's_value_kJ_per_mol": 5.4}, "barrier": {"path": "One step, in the reactant's spin, in which one molecule of the co-reactant binds to the centre, and passes a hydrogen to the leaving ligand's donor atom. No other mechanism was searched, and one may be faster. Any complex of the two reactants isn't calculated here. Where a Lewis acid meets a base such as NH3 or H2O, the barrier from their complex can be higher by 100 kJ/mol or more.", "search": "It's the lowest found in 16 tries with the learned potential OrbMol-v2, refined in PBE0-D3(BJ). Only the potential's own saddle, which lies close by, was followed downhill to both sides.", "check_against_measurements": "This kind of step is unchecked, as the check had no such case. A check on 9 measured activation energies (of β-hydride elimination from alkyls of B, Al and Ga, and of the decay of SiH4, Si2H6 and GeH4) missed its marks, as only 5 gave a saddle in PBE0. With ωB97M-V added for such saddles, 9 of the same cases give one, and ωB97M-V is off by a mean of 10 kJ/mol (6.3%), and most on Si2H6, whose saddle lies under its products. Its changes between like molecules are 83% off, and too few are clear for a verdict.", "from_the_separate_reactants_to_the_saddle_without_tunnelling": {"enthalpy_at_298_K_kJ_per_mol": {"ωB97M-V": 51.7, "PBE0-D3(BJ)": 54.9, "r²SCAN-D4": 37.7, "ωB97M(2)": 50.9, "CCSD(T)": 56.4}, "agreement": "The 5 values agree on its sign. They span 19 kJ/mol, or 36% of ωB97M-V's.", "its_parts_kJ_per_mol": {"ωB97M-V electronic energy": 56.5, "spin–orbit shift": 0.1, "PBE0-D3(BJ) zero-point energy": 2.3, "heating to 298 K": -7.1}, "PBE0-D3(BJ)_entropy_at_298_K_J_per_mol_K": -164, "ωB97M-V_Gibbs_energy_at_1_bar_kJ_per_mol": {"298 K": 101, "500 K": 133, "700 K": 166}, "D3(BJ)_dispersion's_part_of_PBE0's_value_kJ_per_mol": -7.4}, "saddle_in_PBE0-D3(BJ)": {"imaginary_wavenumber_cm⁻¹": 1269, "breaking": [{"bond": "O–H", "length_Å": 1.245, "order": 0.39}, {"bond": "Mo–C", "length_Å": 2.464, "order": 0.4}], "forming": [{"bond": "C–H", "length_Å": 1.366, "order": 0.42}, {"bond": "Mo–O", "length_Å": 2.187, "order": 0.44}], "moving_hydrogen's_intrinsic_charge_e": 0.29, "centre's_intrinsic_charge_e": 1.42, "atoms_Å": "Mo 0.000 0.000 0.000; C -0.693 0.193 -2.079; H -0.166 0.958 -2.651; H -0.423 -0.785 -2.486; H -1.763 0.339 -2.192; C 1.773 -0.327 -1.121; H 1.837 -1.359 -1.467; H 2.563 -0.143 -0.385; H 1.910 0.354 -1.958; C -1.702 -1.297 -0.114; H -1.971 -1.507 0.927; H -1.445 -2.241 -0.593; H -2.559 -0.852 -0.615; C -1.861 1.612 0.104; H -1.835 2.596 0.589; H -2.296 0.940 0.840; H -2.505 1.651 -0.772; C 0.712 -1.804 0.926; H 0.731 -2.672 0.266; H 0.096 -2.046 1.796; H 1.731 -1.614 1.276; C 0.191 0.995 1.845; H -0.434 0.436 2.550; H 0.001 2.060 1.911; H 1.247 0.797 2.068; O 0.639 2.037 -0.478; H -0.584 1.902 -0.289; H 0.802 2.126 -1.418"}}, "rates": {"method": "Transition-state theory for this one path, with no tunnelling or recrossing, for a free precursor molecule in 100 Pa of the co-reactant. It's capped where the step or its reverse would outrun the collisions of hard spheres 5 Å across. Where the two bind by over about 90 kJ/mol, most of the precursor can be held as their complex, and reacts more slowly than this. It's the forward rate alone, in the high-pressure limit, so a small molecule at a reactor's pressure can be far slower, and a surface far faster. The rates aren't checked against measurements, and an error of 10 kJ/mol changes one 8-fold at 300 °C. The methods share their entropies, whose error can be tenfold too, and isn't in the spread.", "200 °C": {"log10_of_the_rate_per_s": {"ωB97M-V": -4.3, "PBE0-D3(BJ)": -4.6, "r²SCAN-D4": -2.7, "ωB97M(2)": -4.2, "CCSD(T)": -4.8}, "spread_across_methods_in_powers_of_ten": 2.1, "in_ωB97M-V": {"set_by": "the saddle", "ΔH_kJ_per_mol": 51, "log10_of_the_prefactor_of_exp(−ΔH/RT)_per_s": 1.4}}, "300 °C": {"log10_of_the_rate_per_s": {"ωB97M-V": -3.2, "PBE0-D3(BJ)": -3.4, "r²SCAN-D4": -1.9, "ωB97M(2)": -3.1, "CCSD(T)": -3.6}, "spread_across_methods_in_powers_of_ten": 1.7, "in_ωB97M-V": {"set_by": "the saddle", "ΔH_kJ_per_mol": 52, "log10_of_the_prefactor_of_exp(−ΔH/RT)_per_s": 1.6}}, "400 °C": {"log10_of_the_rate_per_s": {"ωB97M-V": -2.4, "PBE0-D3(BJ)": -2.6, "r²SCAN-D4": -1.3, "ωB97M(2)": -2.3, "CCSD(T)": -2.7}, "spread_across_methods_in_powers_of_ten": 1.5, "in_ωB97M-V": {"set_by": "the saddle", "ΔH_kJ_per_mol": 52, "log10_of_the_prefactor_of_exp(−ΔH/RT)_per_s": 1.7}}}, "species": [{"species": "MoMe6", "name": "hexamethylmolybdenum", "formula": "C6H18Mo", "spin": "singlet", "starts_relaxed": {"by the learned potential": 16, "by DFT, until clearly higher": 1}, "in_PBE0-D3(BJ)": {"bonds_to_the_centre": [{"ligand": "Me", "count": 3, "distances_Å": {"Mo–C": 2.169}, "bond_order": 0.86, "relaxed_force_constant_N_per_m": 176, "ligand's_intrinsic_charge_e": -0.19}, {"ligand": "Me", "count": 3, "distances_Å": {"Mo–C": 2.108}, "bond_order": 0.9, "relaxed_force_constant_N_per_m": 189, "ligand's_intrinsic_charge_e": -0.24}], "angles_degrees": {"C–Mo–C": [75, 76, 97, 128, 134]}, "centre's_charge_e": {"intrinsic": 1.31, "Bader": 1.82}, "dipole_moment_D": 1.35, "highest_filled_level_eV": -6.95, "orbital_gap_eV": 4.88, "zero_point_energy_kJ_per_mol": 570.8, "entropy_at_298_K_J_per_mol_K": 447, "strongest_harmonic_infrared_bands_[cm⁻¹,km/mol]": [[505, 68], [519, 36], [3023, 51], [3116, 69], [3176, 88]], "atoms_Å": "Mo 0.000 0.000 0.000; C -0.612 0.444 -2.033; H -0.240 1.461 -2.200; H -0.090 -0.229 -2.717; H -1.677 0.418 -2.243; C 1.804 0.095 -1.086; H 1.934 -0.817 -1.674; H 2.551 0.095 -0.279; H 1.968 0.961 -1.724; C -1.719 -1.273 -0.366; H -2.054 -1.700 0.582; H -1.314 -2.082 -0.984; H -2.564 -0.824 -0.879; C -1.723 1.302 0.199; H -1.385 2.341 0.220; H -2.125 1.051 1.186; H -2.509 1.194 -0.542; C 0.422 -1.772 1.059; H 0.315 -2.717 0.530; H -0.167 -1.806 1.980; H 1.478 -1.628 1.329; C 0.534 1.354 1.524; H -0.172 1.509 2.338; H 0.800 2.320 1.088; H 1.448 0.891 1.923"}}, {"species": "H2O", "name": "water", "formula": "H2O", "smiles": "O", "spin": "singlet"}, {"species": "MoMe5(OH)", "name": "hydroxopentamethylmolybdenum", "formula": "C5H16MoO", "spin": "singlet", "starts_relaxed": {"by the learned potential": 24, "by DFT, until clearly higher": 1}, "in_PBE0-D3(BJ)": {"bonds_to_the_centre": [{"ligand": "Me", "count": 1, "distances_Å": {"Mo–C": 2.183}, "bond_order": 0.8, "relaxed_force_constant_N_per_m": 174, "ligand's_intrinsic_charge_e": -0.23}, {"ligand": "Me", "count": 2, "distances_Å": {"Mo–C": 2.104}, "bond_order": 0.92, "relaxed_force_constant_N_per_m": 195, "ligand's_intrinsic_charge_e": -0.21}, {"ligand": "Me", "count": 2, "distances_Å": {"Mo–C": 2.17}, "bond_order": 0.81, "relaxed_force_constant_N_per_m": 173, "ligand's_intrinsic_charge_e": -0.23}, {"ligand": "OH", "count": 1, "distances_Å": {"Mo–O": 1.872}, "bond_order": 0.95, "relaxed_force_constant_N_per_m": 362, "ligand's_intrinsic_charge_e": -0.33}], "angles_degrees": {"C–Mo–C": [74, 75, 76, 96, 125, 129, 134, 135], "C–Mo–O": [78, 96, 98, 129, 136]}, "centre's_charge_e": {"intrinsic": 1.42, "Bader": 1.98}, "dipole_moment_D": 0.82, "highest_filled_level_eV": -7.19, "orbital_gap_eV": 5.14, "zero_point_energy_kJ_per_mol": 514.9, "entropy_at_298_K_J_per_mol_K": 444, "strongest_harmonic_infrared_bands_[cm⁻¹,km/mol]": [[534, 46], [626, 79], [671, 111], [738, 97], [3903, 100]], "atoms_Å": "Mo 0.000 0.000 0.000; C -0.493 0.943 -1.906; H 0.060 1.888 -1.903; H -0.113 0.337 -2.732; H -1.545 1.153 -2.077; C 1.758 -0.092 -1.153; H 1.659 -0.905 -1.877; H 2.494 -0.380 -0.390; H 2.092 0.808 -1.661; C -1.905 -0.877 -0.559; H -2.342 -1.442 0.266; H -1.618 -1.592 -1.340; H -2.649 -0.201 -0.969; C -1.457 1.533 0.459; H -0.905 2.473 0.556; H -1.846 1.233 1.439; H -2.288 1.677 -0.222; C 0.081 -1.996 0.681; H -0.150 -2.774 -0.043; H -0.536 -2.128 1.571; H 1.137 -2.066 0.979; O 0.736 0.768 1.540; H 0.362 1.441 2.110"}}, {"species": "CH4", "name": "methane", "formula": "CH4", "smiles": "C", "spin": "singlet"}], "run_times": ["search over shapes, conformers and spins, with the learned potential OrbMol-v2, 4 runs (3 to 25 atoms): 13 to 116 s each on 4 vCPUs (AMD EPYC, Intel Xeon).", "PBE0-D3(BJ) relaxations and vibrations, in the DFT code, 2 runs (23 to 25 atoms): 173 to 219 s each on 8 vCPUs (AMD EPYC).", "single points in four functionals, with PBE0's charges and bond orders, in the DFT code, 2 runs (23 to 25 atoms): 140 to 144 s each on 8 vCPUs (AMD EPYC).", "PBE0-D3(BJ) relaxations and vibrations, in the DFT code, 2 runs (3 to 5 atoms): 7 s each on 4 vCPUs (AMD EPYC).", "single points in four functionals, with PBE0's charges and bond orders, in the DFT code, 2 runs (3 to 5 atoms): 13 to 14 s each on 4 vCPUs (AMD EPYC).", "PBE0 single points without and with spin–orbit coupling, in the DFT code, 3 runs (23 to 28 atoms): 11 to 23 s each on 8 vCPUs (AMD EPYC).", "CCSD(T) in a triple-zeta basis, and MP2 in a quadruple-zeta one, in the DFT code, 2 runs (23 to 25 atoms): 473 to 487 s each on 32 vCPUs (AMD EPYC).", "PBE0 single points without and with spin–orbit coupling, in the DFT code, 2 runs (3 to 5 atoms): 3 s each on 4 vCPUs (AMD EPYC).", "CCSD(T) in a triple-zeta basis, and MP2 in a quadruple-zeta one, in the DFT code, 2 runs (3 to 5 atoms): 3 to 5 s each on 4 vCPUs (AMD EPYC).", "search for the saddle point, with the learned potential OrbMol-v2 (28 atoms): 887 s on 4 vCPUs (AMD EPYC).", "PBE0-D3(BJ) saddle search and vibrations, in the DFT code (28 atoms): 158 s on 16 vCPUs (AMD EPYC).", "single points in four functionals, with PBE0's charges and bond orders, in the DFT code (28 atoms): 209 s on 16 vCPUs (AMD EPYC).", "CCSD(T) in a triple-zeta basis, and MP2 in a quadruple-zeta one, in the DFT code (28 atoms): 31 s on one H200."]}